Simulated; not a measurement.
{"formula": "La3Mg7Ag4", "space_group": "C2/m", "property": "electric field gradients and quadrupole couplings", "method": {"name": "r²SCAN", "program": "dft", "known_error": "In our tests on 74 crystals, 83 quadrupole couplings of various elements lay typically 10% from the measured ones, and within 25% four times in five, though small ones can be far off."}, "notes": ["The gradients are for atoms at rest. Vzz is the tensor's principal value of largest size. A coupling is the size of eQVzz/h, for the isotope's tabulated quadrupole moment Q (Stone, IAEA, INDC(NDS)-0833, 2021). A site's number counts its element's sites in the structure's order."], "caution": "Some of these results are doubtful; see the notes after them.", "values": {"sites": {"La1": {"Vzz_1e21_V_per_m2": -5.61, "asymmetry": 0.44, "Vzz_axis": "at 89° to its shortest bond (to Ag)", "isotope": "139La", "quadrupole_coupling_size_MHz": 27.9, "highest_NQR_line_MHz": 5.86}, "La2": {"Vzz_1e21_V_per_m2": -9.09, "asymmetry": 0.68, "Vzz_axis": "along b", "isotope": "139La", "quadrupole_coupling_size_MHz": 45.3, "highest_NQR_line_MHz": 9.23}, "Mg1": {"Vzz_1e21_V_per_m2": -0.79, "asymmetry": 0.56, "isotope": "25Mg", "quadrupole_coupling_size_MHz": 3.81, "highest_NQR_line_MHz": 1.08}, "Mg2": {"Vzz_1e21_V_per_m2": 0.96, "asymmetry": 0.49, "isotope": "25Mg", "quadrupole_coupling_size_MHz": 4.6, "highest_NQR_line_MHz": 1.32}, "Mg3": {"Vzz_1e21_V_per_m2": 0.77, "asymmetry": 0.94, "isotope": "25Mg", "quadrupole_coupling_size_MHz": 3.71, "highest_NQR_line_MHz": 0.989}, "Mg4": {"Vzz_1e21_V_per_m2": 0.7, "asymmetry": 0.55, "isotope": "25Mg", "quadrupole_coupling_size_MHz": 3.38, "highest_NQR_line_MHz": 0.965}, "Ag1": {"Vzz_1e21_V_per_m2": 10.5, "asymmetry": 0.33}, "Ag2": {"Vzz_1e21_V_per_m2": 4.98, "asymmetry": 0.36}}}, "structure": {"cell": {"a": 16.678, "b": 4.782, "c": 10.24, "beta": 123.24}, "sites": [["La", "2a", 0, 0, 0], ["La", "4i", 0.3041, 0, 0.2942], ["Mg", "2c", 0, 0, 0.5], ["Mg", "4i", 0.1582, 0, 0.4272], ["Mg", "4i", 0.323, 0, 0.9826], ["Mg", "4i", 0.4909, 0, 0.6948], ["Ag", "4i", 0.1166, 0, 0.8328], ["Ag", "4i", 0.3372, 0, 0.723]], "relaxed_in": "r²SCAN", "starting_structure": "a calculated one from the Alexandria database"}, "ground_state": {"method": "r²SCAN", "program": "dft", "energy_above_hull_meV_per_atom": 26, "magnetic_order": "none"}, "notes_on_the_results": {"notes": ["At Mg1, Mg2, Mg3, Mg4, Ag1 and Ag2, a coarser mesh of k-points may change the gradient by up to a quarter, or by 0.04 × 10²¹ V/m² where it is small.", "Where the asymmetry is near 1, Vzz's sign and axis say little."]}, "run_times": {"this_property": ["r²SCAN single point with electric field gradients, 2 runs (14 atoms): 15 s (288 k-points) and 32 s (640 k-points) on 16 vCPUs (AMD EPYC)."]}}